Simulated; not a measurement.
{"formula": "MnSn2SbO8", "space_group": "Cmmm", "property": "infrared spectrum", "method": {"name": "r²SCAN+U (U = 1.7 eV on Mn), from the harmonic vibrations at Γ and the Born charges, with those charges from Berry phases, and with the electronic permittivity in PBEsol+U (U = 3.9 eV on Mn)", "program": "dft", "known_error": "In our tests of r²SCAN on 200 measured infrared and Raman lines of 41 crystals, half of the frequencies were within 1.6% and nine in ten within 7%, soft ones worst, but no intensity was compared with a measurement; none of those tests was on a magnet."}, "notes": ["By symmetry, the optical modes are 5Ag + 3B1g + 4B2g + 3B3g, seen in Raman spectra alone; 6B1u + 6B2u + 5B3u, seen in infrared spectra alone; and Au, seen in neither.", "Only a few kinds of bond are examined in naming a mode's motion, so it may also stretch others.", "The magnetic order has less symmetry than the atoms, and the modes are averaged over its domains, so any splitting that it causes is left out.", "The lines are at their harmonic, transverse frequencies. Stability away from Γ wasn't calculated. Intensities are areas, averaged over directions and for a mole of the formula as it's written. A relative one has the largest as 100, and is null where symmetry forbids the line. Brackets give the direction of the field that is absorbed. Only the main shares of the kinetic energy are given.", "The values leave out spin–orbit coupling.", "The remaining notes are on the crystal's structure and ground state.", "In our tests on oxides, the gap in r²SCAN with a U missed measured ones by 0.5 eV on average, and was about as often too wide as too narrow.", "r²SCAN+U can choose the wrong magnetic order, or give one to a crystal that really has none."], "structure": {"cell": {"a": 6.518, "b": 6.628, "c": 6.387}, "sites": [["Mn", "2a", 0, 0, 0], ["Sn", "4l", 0, 0.5, 0.2464], ["Sb", "2d", 0, 0, 0.5], ["O", "4g", 0.2959, 0, 0], ["O", "4h", 0.3023, 0, 0.5], ["O", "8n", 0, 0.1915, 0.2607]], "relaxed_in": "r²SCAN+U (U = 1.7 eV on Mn)", "starting_structure": "a calculated one from the Alexandria database"}, "values": {"infrared_active_lines": 17, "strongest_line_cm-1": 450, "its_intensity_km_per_mol": 2699, "total_intensity_km_per_mol": 10103, "highest_polar_longitudinal_frequency_cm-1": 762, "lines": [{"frequency_cm-1": 119, "symmetry": "B1g", "relative_intensity": null, "raman_active": true, "kinetic_energy": "O 100%"}, {"frequency_cm-1": 130, "symmetry": "B2g", "relative_intensity": null, "raman_active": true, "kinetic_energy": "Sn 94%"}, {"frequency_cm-1": 135, "symmetry": "B3g", "relative_intensity": null, "raman_active": true, "kinetic_energy": "O 54%, Sn 46%"}, {"frequency_cm-1": 164, "symmetry": "B2u (∥ b)", "relative_intensity": 0, "raman_active": false, "kinetic_energy": "Mn 56%, Sb 40%"}, {"frequency_cm-1": 178, "symmetry": "B1u (∥ c)", "relative_intensity": 0, "raman_active": false, "kinetic_energy": "Sn 44%, Sb 33%"}, {"frequency_cm-1": 231, "symmetry": "B3g", "relative_intensity": null, "raman_active": true, "kinetic_energy": "Sn 51%, O 49%"}, {"frequency_cm-1": 236, "symmetry": "B3u (∥ a)", "relative_intensity": 13, "raman_active": false, "kinetic_energy": "O 33%, Sb 29%, Sn 27%"}, {"frequency_cm-1": 254, "symmetry": "B3u (∥ a)", "relative_intensity": 14, "raman_active": false, "kinetic_energy": "O 41%, Mn 27%, Sb 25%"}, {"frequency_cm-1": 256, "symmetry": "B2u (∥ b)", "relative_intensity": 38, "raman_active": false, "kinetic_energy": "O 85%"}, {"frequency_cm-1": 271, "symmetry": "B2u (∥ b)", "relative_intensity": 3, "raman_active": false, "kinetic_energy": "O 97%"}, {"frequency_cm-1": 279, "symmetry": "B2g", "relative_intensity": null, "raman_active": true, "kinetic_energy": "O 97%"}, {"frequency_cm-1": 282, "symmetry": "B1g", "relative_intensity": null, "raman_active": true, "kinetic_energy": "O 100%"}, {"frequency_cm-1": 295, "symmetry": "Au", "relative_intensity": null, "raman_active": false, "kinetic_energy": "O 100%"}, {"frequency_cm-1": 298, "symmetry": "B2u (∥ b)", "relative_intensity": 0, "raman_active": false, "kinetic_energy": "Sn 44%, Sb 29%, Mn 26%"}, {"frequency_cm-1": 299, "symmetry": "Ag", "relative_intensity": null, "raman_active": true, "kinetic_energy": "Sn 95%"}, {"frequency_cm-1": 325, "symmetry": "B1u (∥ c)", "relative_intensity": 2, "raman_active": false, "kinetic_energy": "Mn 68%, Sb 26%"}, {"frequency_cm-1": 346, "symmetry": "B3u (∥ a)", "relative_intensity": 16, "raman_active": false, "kinetic_energy": "Mn 46%, Sb 19%, Sn 18%"}, {"frequency_cm-1": 390, "symmetry": "B1g", "relative_intensity": null, "raman_active": true, "kinetic_energy": "O 100%"}, {"frequency_cm-1": 450, "symmetry": "B1u (∥ c)", "relative_intensity": 100, "raman_active": false, "kinetic_energy": "O 77%", "motion": "stretches Mn–O"}, {"frequency_cm-1": 479, "symmetry": "B2u (∥ b)", "relative_intensity": 10, "raman_active": false, "kinetic_energy": "O 97%", "motion": "stretches Mn–O"}, {"frequency_cm-1": 485, "symmetry": "B2g", "relative_intensity": null, "raman_active": true, "kinetic_energy": "O 100%"}, {"frequency_cm-1": 510, "symmetry": "B3u (∥ a)", "relative_intensity": 59, "raman_active": false, "kinetic_energy": "O 91%", "motion": "stretches Mn–O"}, {"frequency_cm-1": 554, "symmetry": "B1u (∥ c)", "relative_intensity": 11, "raman_active": false, "kinetic_energy": "O 92%"}, {"frequency_cm-1": 560, "symmetry": "Ag", "relative_intensity": null, "raman_active": true, "kinetic_energy": "O 98%", "motion": "stretches Mn–O"}, {"frequency_cm-1": 563, "symmetry": "B2g", "relative_intensity": null, "raman_active": true, "kinetic_energy": "O 96%"}, {"frequency_cm-1": 598, "symmetry": "B3g", "relative_intensity": null, "raman_active": true, "kinetic_energy": "O 97%", "motion": "stretches Sb–O"}, {"frequency_cm-1": 613, "symmetry": "B1u (∥ c)", "relative_intensity": 0, "raman_active": false, "kinetic_energy": "O 95%"}, {"frequency_cm-1": 627, "symmetry": "B2u (∥ b)", "relative_intensity": 57, "raman_active": false, "kinetic_energy": "O 92%", "motion": "stretches Sb–O"}, {"frequency_cm-1": 647, "symmetry": "B3u (∥ a)", "relative_intensity": 46, "raman_active": false, "kinetic_energy": "O 94%", "motion": "stretches Sb–O"}, {"frequency_cm-1": 656, "symmetry": "Ag", "relative_intensity": null, "raman_active": true, "kinetic_energy": "O 99%", "motion": "stretches Sb–O"}, {"frequency_cm-1": 703, "symmetry": "Ag", "relative_intensity": null, "raman_active": true, "kinetic_energy": "O 99%", "motion": "stretches Mn–O"}, {"frequency_cm-1": 720, "symmetry": "B1u (∥ c)", "relative_intensity": 4, "raman_active": false, "kinetic_energy": "O 97%", "motion": "stretches Sb–O"}, {"frequency_cm-1": 793, "symmetry": "Ag", "relative_intensity": null, "raman_active": true, "kinetic_energy": "O 100%", "motion": "stretches Sb–O"}]}, "ground_state": {"method": "r²SCAN+U", "program": "dft", "energy_above_hull_meV_per_atom": 18, "magnetic_order": "antiferromagnetic"}, "notes_on_the_results": {"notes": ["HSE06 gave no electronic permittivity. The electrons settled in another magnetic state. So PBEsol stood in for HSE06, with a U of 3.9 eV on Mn. In our tests PBEsol+U's value was 8 to 34% above HSE06's in seven magnets, and 81% in one with a narrow gap, so it doesn't compare well with another crystal's in HSE06.", "The Born charges, as means over directions and each element's atoms, are 3.54 for Mn, 4.50 for Sn, 4.90 for Sb and −2.18 for O. A line's dipole needn't follow from the mean Born charges, since their principal values run from 2.55 to 4.59 for Mn and from −3.69 to −1.18 for O."]}, "run_times": {"this_property": ["r²SCAN+U finite-difference Γ-point phonons with their ground state (24 atoms, 96 k-points, spin-polarised): 11 min on 16 vCPUs (Intel Xeon).", "r²SCAN+U single point with Berry-phase polarisation, 22 runs (24 atoms, 200 k-points, spin-polarised): 30 s to 2.9 min each on 16 vCPUs (Intel Xeon), summing to 37 min.", "HSE06 single point (24 atoms, 32 k-points, spin-polarised): 6.7 min on 16 vCPUs (Intel Xeon).", "HSE06 DFPT permittivity and Born charges with their ground state (24 atoms, 32 k-points, spin-polarised): 45 min on 32 vCPUs (Intel Xeon).", "PBEsol+U single point, 4 runs (24 atoms, spin-polarised): from 23 s (32 k-points) to 35 s (16 k-points, light settings) on 4 vCPUs (Intel Xeon), summing to 1.9 min.", "PBEsol+U single point (24 atoms, 128 k-points, spin-polarised): 18 s on 16 vCPUs (Intel Xeon).", "PBEsol+U search for the lowest filling of the orbitals, 2 runs (24 atoms, 12 k-points, spin-polarised, light settings): 12 to 28 s each on 4 vCPUs (Intel Xeon).", "PBEsol+U single point with band energies, 2 runs (24 atoms, 128 k-points, spin-polarised): 30 s (bands at 10 k-points) and 69 s (bands at 132 k-points) on 16 vCPUs (Intel Xeon).", "PBEsol+U DFPT permittivity and Born charges with their ground state (24 atoms, 96 k-points, further k-points of its own for the field's response, spin-polarised): 7.1 min on 16 vCPUs (Intel Xeon).", "Together these used 41 vCPU-hours."]}}